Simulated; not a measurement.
{"material": "amorphous TeO₂", "defect": "interstitial H", "method": "These results are calculated by density functional theory, in the hybrid HSE06 unless a key names another functional. The film is modelled by 6 periodic cells, with no surface, which were chosen from 8 for a low energy and a wide gap. First the learned potential PET-MAD-S 1.6 quenched them from the melt at about 50 K/ps, with springs to keep hot anions from pairing. r²SCAN then aged each by keeping whichever of over 100 local disturbances lowered it, and r²SCAN+rVV10 relaxed it to zero stress. Plain r²SCAN then relaxed its atoms once more. Each site is a random hollow of a cell. The film only relaxes about the defect, and isn't melted or annealed with it, so an impurity that was there during growth may be bonded otherwise. The search can move the defect by a bond or more, and to another place at each charge. Our plane-wave PAW DFT code relaxed each charge at fixed volume and spin, first in r²SCAN (500 eV) from distorted starts and from the neighbouring charges' structures, and then in HSE06 (450 eV) from the best of those, at Γ. Spin–orbit coupling and zero-point motion are left out. Charged cells have Kumagai and Oba's correction, and vertical levels that of Gake et al., both in our own code, with the film's dielectric constants from perturbation theory in r²SCAN, at Γ in one to three of its cells.", "known_error": "In our tests, mostly on vacancies, H and main-group guests in oxides and nitrides, a site's thermodynamic level in HSE06 moved by 0.05 eV in VASP at the same structures (root mean square), by 0.2 in a cell four times as large, and by 0.2 with 60% more starts, which moved a mean of six sites by 0.1. Most hardly moved, and a few by 1 eV or more. Those starts moved HSE06's vertical levels by 0.4 eV, and formation energies in both HSE06 and r²SCAN by 0.2, apart from two sites in Si₃N₄. Where we compared them, HSE06's gaps of such cells lay from about 1.5 eV under measured ones (SiO₂ and AlN) to about 1 over (Nb₂O₅), so whether a level near an edge is in a real film's gap isn't settled.", "check_against_measurements": "In HSE06, eleven vertical levels in amorphous oxides were 0.9 eV from measured absorption, photoemission and detrapping energies (root mean square), which misses our bar of 0.6, though an absorption also has the attraction that these leave out. The error in a change was 1.2 eV, against 2.1 for predicting none. HSE06's thermodynamic levels in two silicate glasses failed against redox potentials in melts: under 80% of pairs were in order, and changes were worse than predicting none. A melt compensates each charge and these cells don't, and the errors follow the defect's charge, by about 1 eV for each unit.", "definitions": "A level is the Fermi level at which two relaxed charges are equal in energy, whatever barrier lies between them. A vertical level keeps the atoms of its first charge, and has no attraction between electron and hole. Each method's edges are its own highest filled and lowest empty levels of the same cell with nothing added. They can be tail states, and they and the film's own traps can lie on the miscoordinated atoms that a fast quench leaves. U is the level at which a charge gains an electron less that at which it loses one. It is given only at sites where every carrier is on or beside the defect, so its mean needn't be the difference of the mean levels. A carrier counts as spread if under about half of it lies in a sphere of 15 atoms' volume. So small a cell can't hold a shallow, hydrogen-like state. A state with no unpaired electron is spin-restricted. Each method has its own state of each charge, which is the lowest that it found, except that one with a spread carrier has to be 0.7 eV lower to count, and one with a carrier trapped elsewhere 0.5 eV. Charges that weren't tried can be lower, as the film itself can trap further carriers. A bond is any contact within 0.45 Å of the covalent radii's sum that no third atom bridges at over 80°. Formation energies have the Fermi level at the method's own valence edge, and exchange atoms with H₂ molecules. They leave out what the glass itself gained, where undoing the defect shows a gain.", "charges_tried": ["+1", "0", "−1"], "sites": 6, "levels": [{"charges": "+1/0", "above_valence_edge_in_hse06_ev": {"mean": 3.07, "standard_deviation": 0.31, "sites": 6}, "below_conduction_edge_in_hse06_ev": {"mean": 0.85, "standard_deviation": 0.29, "sites": 6}, "above_valence_edge_by_site_in_hse06_ev": [3.34, 2.8, 3.46, 2.65, 3.15, 3.01], "above_valence_edge_where_all_carriers_are_on_or_beside_the_defect_in_hse06_ev": {"mean": 3.15, "standard_deviation": 0.26, "sites": 5}, "above_valence_edge_in_r2scan_ev": {"mean": 2.43, "standard_deviation": 0.24, "sites": 6}, "notes_on_hse06": ["At 5 of the 6 sites the spin changes on the atoms beside the H, and hardly on the H itself.", "At 1 of the 6 sites a carrier lies mainly on the film's atoms beyond the defect's first neighbours at charge 0, in a trap that the film has anyway or that the defect made."]}, {"charges": "0/−1", "above_valence_edge_in_hse06_ev": {"mean": 1.9, "standard_deviation": 0.35, "sites": 6}, "below_conduction_edge_in_hse06_ev": {"mean": 2.02, "standard_deviation": 0.38, "sites": 6}, "above_valence_edge_by_site_in_hse06_ev": [1.56, 2.18, 1.4, 2.05, 1.91, 2.29], "above_valence_edge_where_all_carriers_are_on_or_beside_the_defect_in_hse06_ev": {"mean": 1.98, "standard_deviation": 0.33, "sites": 4}, "above_valence_edge_in_r2scan_ev": {"mean": 1.54, "standard_deviation": 0.25, "sites": 6}, "notes_on_hse06": ["At 4 of the 6 sites the spin changes on the atoms beside the H, and hardly on the H itself.", "At 1 of the 6 sites a carrier lies mainly on the film's atoms beyond the defect's first neighbours at charge −1, in a trap that the film has anyway or that the defect made.", "At 1 of the 6 sites a carrier lies mainly on the film's atoms beyond the defect's first neighbours at charge 0 and −1, in a trap that the film has anyway or that the defect made."]}, {"charges": "+1/−1", "above_valence_edge_in_hse06_ev": {"mean": 2.48, "standard_deviation": 0.1, "sites": 6}, "below_conduction_edge_in_hse06_ev": {"mean": 1.44, "standard_deviation": 0.12, "sites": 6}, "above_valence_edge_by_site_in_hse06_ev": [2.45, 2.49, 2.43, 2.35, 2.53, 2.65], "above_valence_edge_where_all_carriers_are_on_or_beside_the_defect_in_hse06_ev": {"mean": 2.53, "standard_deviation": 0.09, "sites": 4}, "above_valence_edge_in_r2scan_ev": {"mean": 1.98, "standard_deviation": 0.11, "sites": 6}, "notes_on_hse06": ["At 2 of the 6 sites a carrier lies mainly on the film's atoms beyond the defect's first neighbours at charge −1, in a trap that the film has anyway or that the defect made."]}], "vertical_levels": [{"from_charge": "0", "to_charge": "+1", "above_valence_edge_in_hse06_ev": {"mean": 1.01, "standard_deviation": 0.78, "sites": 5}, "below_conduction_edge_in_hse06_ev": {"mean": 2.92, "standard_deviation": 0.75, "sites": 5}, "above_valence_edge_by_site_in_hse06_ev": [2.1, 0.31, 0.82, null, 1.5, 0.32], "notes_on_hse06": ["At 1 of the 6 sites there is no value, as a carrier lay away from the defect, the orbital nearest the gap wasn't the defect's, the changed state wasn't found on it, or a calculation failed. The mean leaves such sites out."]}, {"from_charge": "0", "to_charge": "−1", "above_valence_edge_in_hse06_ev": {"mean": 3.38, "standard_deviation": 0.28, "sites": 4}, "below_conduction_edge_in_hse06_ev": {"mean": 0.53, "standard_deviation": 0.27, "sites": 4}, "above_valence_edge_by_site_in_hse06_ev": [null, 3.18, 3.68, null, 3.54, 3.1], "notes_on_hse06": ["At 2 of the 6 sites there is no value, as a carrier lay away from the defect, the orbital nearest the gap wasn't the defect's, the changed state wasn't found on it, or a calculation failed. The mean leaves such sites out."]}, {"from_charge": "−1", "to_charge": "0", "above_valence_edge_in_hse06_ev": {"mean": 0.79, "standard_deviation": 0.4, "sites": 3}, "below_conduction_edge_in_hse06_ev": {"mean": 3.1, "standard_deviation": 0.38, "sites": 3}, "above_valence_edge_by_site_in_hse06_ev": [null, 0.85, null, null, 0.37, 1.15], "notes_on_hse06": ["At 3 of the 6 sites there is no value, as a carrier lay away from the defect, the orbital nearest the gap wasn't the defect's, the changed state wasn't found on it, or a calculation failed. The mean leaves such sites out."]}], "u_by_charge_in_hse06_ev": {"0": {"mean": -1.09, "standard_deviation": 0.54, "sites": 4}}, "states_in_hse06": [{"charge": "+1", "sites_by_where_its_carriers_lie": {"on or beside the defect": 6}, "sites_where_it_is_the_lowest_of_the_charges_tried_somewhere_in_the_gap": 6, "sites_by_unpaired_electrons": {"0": 6}, "bonds_of_the_added_H": {"O": {"mean_number": 1.0, "mean_length_angstrom": 0.98}}, "formation_energy_in_hse06_ev": {"mean": -2.77, "standard_deviation": 0.22, "sites": 6}, "formation_energy_in_r2scan_ev": {"mean": -2.24, "standard_deviation": 0.2, "sites": 6}}, {"charge": "0", "sites_by_where_its_carriers_lie": {"on or beside the defect": 5, "some trapped elsewhere in the film": 1}, "sites_where_it_is_the_lowest_of_the_charges_tried_somewhere_in_the_gap": 0, "sites_by_unpaired_electrons": {"1": 6}, "sites_by_element_with_most_spin": {"Te": 6}, "the_guests_spin_and_bonds_are_of": "the 5 of these sites with no carrier elsewhere", "spin_on_the_added_H_where_the_state_has_unpaired_electrons": {"mean": 0.01, "standard_deviation": 0.01, "sites": 5}, "bonds_of_the_added_H": {"O": {"mean_number": 1.0, "mean_length_angstrom": 0.98}}, "formation_energy_in_hse06_ev": {"mean": 0.3, "standard_deviation": 0.36, "sites": 6}, "formation_energy_in_r2scan_ev": {"mean": 0.19, "standard_deviation": 0.38, "sites": 6}}, {"charge": "−1", "sites_by_where_its_carriers_lie": {"on or beside the defect": 4, "some trapped elsewhere in the film": 2}, "sites_where_it_is_the_lowest_of_the_charges_tried_somewhere_in_the_gap": 6, "sites_by_unpaired_electrons": {"0": 6}, "the_guests_spin_and_bonds_are_of": "the 4 of these sites with no carrier elsewhere", "bonds_of_the_added_H": {"O": {"mean_number": 1.0, "mean_length_angstrom": 0.99}}, "formation_energy_in_hse06_ev": {"mean": 2.2, "standard_deviation": 0.31, "sites": 6}, "formation_energy_in_r2scan_ev": {"mean": 1.72, "standard_deviation": 0.32, "sites": 6}}], "film": {"cells": 6, "atoms_in_a_cell": {"O": 68, "Te": 34}, "atoms_of_all_its_cells_by_number_of_bonds_in_r2scan": {"O": {"1": 22, "2": 363, "3": 23}, "Te": {"3": 36, "4": 129, "5": 39}}, "density_in_r2scan_rvv10_g_per_cm3": 5.56, "static_dielectric_constant_in_r2scan": 26.13, "electronic_dielectric_constant_in_r2scan": 4.64, "gap_in_hse06_ev": 3.92, "gap_in_r2scan_ev": 3.1, "cells_found_to_trap_one_hole_stably_with_nothing_added_in_hse06": "6 of 6", "level_of_that_hole_above_valence_edge_in_hse06_ev": {"mean": 0.71, "standard_deviation": 0.07, "sites": 6}, "cells_found_to_trap_one_electron_stably_with_nothing_added_in_hse06": "6 of 6", "level_of_that_electron_above_valence_edge_in_hse06_ev": {"mean": 3.03, "standard_deviation": 0.13, "sites": 6}}, "run_times": ["a batch of r²SCAN relaxations in our DFT code, 138 runs (102 to 103 atoms): 14 to 1,075 s each on 16 vCPUs (AMD EPYC).", "a batch of HSE06 relaxations in our DFT code, 33 runs (2 to 103 atoms): 13 to 945 s each on 16 vCPUs (AMD EPYC).", "a batch of HSE06 single points in our DFT code, 5 runs (103 atoms): 53 to 242 s each on 16 vCPUs (AMD EPYC)."]}